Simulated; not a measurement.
{"formula": "Rb3Ta2AsS11", "space_group": "Cc", "property": "an insulator's gap by GW with its levels iterated, and r²SCAN's screening held", "method": {"name": "evGW₀, starting from the crystal as relaxed in r²SCAN+rVV10", "program": "VASP 6.6.1; our DFT code", "as_run": ["evGW₀, by VASP on top of our DFT code's G₀W₀, on the structure that r²SCAN+rVV10 relaxed in our DFT code, without spin–orbit coupling or phonons. The levels in G are iterated, while the orbitals and the screening stay r²SCAN's."], "by_quantity": ["band gap, least direct gap: evGW₀"], "in_general": "The quasiparticle levels are put back into the Green's function until they reproduce themselves, while the orbitals and the screening stay r²SCAN's. That suits s and p semiconductors, and fails where r²SCAN's bands are poor. Spin–orbit coupling and phonons are left out. On nine simple solids it missed measured gaps, with phonons' effect removed, by 0.1 eV on average and 0.4 at worst. Our DFT code calculates the first step and VASP the further cycles. Our own scripts extrapolate the first step in plane waves and k-points, add the cycles' change, and interpolate onto denser bands."}, "notes": ["evGW₀, by VASP on top of our DFT code's G₀W₀, on the structure that r²SCAN+rVV10 relaxed in our DFT code, without spin–orbit coupling or phonons. The levels in G are iterated, while the orbitals and the screening stay r²SCAN's."], "structure": {"cell": {"a": 14.492, "b": 12.793, "c": 9.602, "beta": 99.45}, "sites": [["Rb", "4a", 0, 0.0655, 0], ["Rb", "4a", 0.1175, 0.4188, 0.7573], ["Rb", "4a", 0.2478, 0.0782, 0.6701], ["Ta", "4a", 0.1998, 0.2303, 0.2773], ["Ta", "4a", 0.3851, 0.2928, 0.091], ["As", "4a", 0.4656, 0.1568, 0.8296], ["S", "4a", 0.0317, 0.1672, 0.681], ["S", "4a", 0.0959, 0.3047, 0.074], ["S", "4a", 0.1177, 0.3424, 0.4293], ["S", "4a", 0.1328, 0.0826, 0.3308], ["S", "4a", 0.202, 0.2085, 0.0217], ["S", "4a", 0.2986, 0.4566, 0.0359], ["S", "4a", 0.3052, 0.4057, 0.2415], ["S", "4a", 0.332, 0.2509, 0.473], ["S", "4a", 0.3658, 0.1673, 0.3024], ["S", "4a", 0.3997, 0.3151, 0.8379], ["S", "4a", 0.4012, 0.1032, 0.0196]], "relaxed_in": "r²SCAN+rVV10", "starting_structure": "a measured one from the Crystallography Open Database"}, "values": {"band_gap_by_evGW₀_in_eV": 3.52, "least_direct_gap_by_evGW₀_in_eV": 3.59}, "notes_on_the_results": {"notes": ["Band gap by evGW₀: 3.52 eV, indirect, from Γ to a point near k = (0.85, 0, −0.58). The least direct gap is 3.59 eV, at a point near k = (0.71, 0.02, 0.39). Here k is in the reciprocal axes of the conventional cell.", "Between the two edge states r²SCAN gives a gap of 2.12 eV, one step of GW from it gives 3.31 and evGW₀ gives 3.52.", "One step keeps only the share Z of the correction, 0.76 at the top and 0.78 at the bottom, and iterating the levels restores part of the rest.", "Convergence: the first step is our DFT code's, extrapolated in its k-mesh and basis, with a remainder that is fitted to higher cutoffs in small cells. What the cycles add to it is VASP's, on 2 k-points with the screening cut off at 100 eV. The numerical error is about ±0.09 eV, its largest part from the first step's extrapolations.", "Spin–orbit coupling narrows r²SCAN's gap by 0.02 eV, which isn't included."], "on_the_method": {"caveats": ["The numerical error is about ±0.09 eV, its largest part from the first step's extrapolations."], "uncertainty_of_the_calculation": {"band gap": "0.09 eV"}}}, "run_times": {"this_calculation": ["Our DFT code, G₀W₀@r²SCAN quasiparticle energies with their ground state, 2 runs (34 atoms): 29 s (1 k-point, 2,307 bands, 105 eV screening cutoff) and 43 s (4 k-points, 2,128 bands, 100 eV screening cutoff) on 16 vCPUs (AMD EPYC).", "Our DFT code, G₀W₀@r²SCAN quasiparticle energies with their ground state, 3 runs (34 atoms): from 42 s (1 k-point, 4,388 bands, 165 eV screening cutoff) to 2.7 min (1 k-point, 8,521 bands, 260 eV screening cutoff) on 60 vCPUs (AMD EPYC), summing to 4.3 min.", "Our DFT code, G₀W₀@r²SCAN quasiparticle energies with their ground state (34 atoms, 1 k-point, 2,128 bands, 100 eV screening cutoff): 59 s on 4 vCPUs (AMD EPYC).", "Our DFT code, r²SCAN single point (34 atoms, 12 k-points): 32 s on 4 vCPUs (AMD EPYC).", "Our DFT code, r²SCAN single point (34 atoms, 48 k-points): 20 s on 16 vCPUs (AMD EPYC).", "Our DFT code, r²SCAN single point with band energies, 4 runs (34 atoms, 12 k-points): from 9 s (bands at 3 k-points) to 46 s (bands at 59 k-points) on 16 vCPUs (AMD EPYC), summing to 1.9 min.", "Our DFT code, r²SCAN+SOC single point with band energies (34 atoms, 12 k-points, with a search for the band edges over many further k-points): 63 s on 16 vCPUs (AMD EPYC)."]}}